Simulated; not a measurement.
{"formula": "VRuIrGa", "space_group": "F-43m", "property": "Mössbauer parameters", "of": {"nucleus": "99Ru"}, "method": {"name": "r²SCAN", "program": "dft", "known_error": "In our tests its isomer shifts missed 11 measured ones by 0.06 mm/s on average, of a range of 1.9."}, "notes": ["The parameters are for atoms at rest. Velocities are for the γ ray of 89.4 keV.", "The hyperfine field rests on the calculated magnetic order, leaves out its orbital and dipolar parts, which can be as large, and isn't given as a value. In our tests on two oxides, with parallel spins, it was 0.9 and 2.9 times the measured one.", "The isomer shift is against Ru metal, from the density at the nucleus by a straight line that is fitted to the measured shifts of 11 sites. Four of those are complex ions, which we calculated in salts of our own choice.", "The values leave out spin–orbit coupling.", "The remaining notes are on the crystal's structure and ground state.", "r²SCAN can give a metal moments that are too large, or that the real one lacks, and can choose the wrong order."], "caution": "The crystal's structure or ground state is in some doubt; see the notes after the results.", "structure": {"cell": {"a": 6.013}, "sites": [["V", "4a", 0, 0, 0], ["Ru", "4c", 0.25, 0.25, 0.25], ["Ir", "4d", 0.75, 0.75, 0.75], ["Ga", "4b", 0.5, 0.5, 0.5]], "relaxed_in": "r²SCAN", "starting_structure": "a calculated one from the Alexandria database"}, "values": {"sites": {"Ru": {"isomer_shift_mm_per_s": -0.42, "quadrupole_coupling_mm_per_s": 0, "contact_hyperfine_field_T": null}}}, "ground_state": {"method": "r²SCAN", "program": "dft", "energy_above_hull_meV_per_atom": 35, "magnetic_order": "ferromagnetic", "kind_of_order_is_decided_in_this_method": false}, "notes_on_the_results": {"notes": ["At Ru the calculation gives a contact hyperfine field of +0.8 T, counted as positive along the crystal's net spin moment.", "By Löwdin's projections, Ru's d orbitals hold 7.47 electrons. These counts move charge from anions to cations, so they compare only between sites with like neighbours, and to about 0.03 electron.", "The remaining notes are on the crystal's structure and ground state.", "The magnetic order is undecided, since the lowest states are too close to rank with confidence."]}, "run_times": {"this_property": ["r²SCAN single point with electric field gradients (4 atoms, 26×26×26 k-mesh, spin-polarised): 24 s on 16 vCPUs (AMD EPYC).", "r²SCAN single point with electric field gradients (4 atoms, 19×19×19 k-mesh, spin-polarised): 66 s on 4 vCPUs (Intel Xeon).", "r²SCAN single point (4 atoms, 16×16×16 k-mesh, spin-polarised): 56 s on 4 vCPUs (Intel Xeon).", "Together these used 15 vCPU-minutes."]}}